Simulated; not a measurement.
{"property": "XPS core-level shifts at a defect", "host": "monoclinic ZrO₂", "formula": "ZrO2", "space_group": "P2_1/c", "defect": "Pt on a site of Zr", "symbol": "Pt_Zr(-2)", "charge": -2, "series": ["Core-level shifts of the host's atoms around a guest on a site of Zr in monoclinic ZrO₂"], "method": "Every value is calculated by DFT, and not measured, in the plane-wave PAW program VASP 6.6.1. The cell has 144 sites, on a lattice from r²SCAN in our DFT code, with one mean-value k-point, a cutoff of 410 eV and the PAW files O, Pt and Zr_sv. The start is the lowest state of this charge in an earlier search of many sites, shapes and spins, in r²SCAN and HSE06. Its relaxation is in the meta-GGA r²SCAN, as a closed shell. That state's bonds, charges and core levels are used to choose at most three atoms, within 5.5 Å of the defect. On that structure, r²SCAN, the screened hybrid HSE06 and the GGA PBEsol give each one's binding energy as the difference of two total energies (ΔSCF), without and with a whole core hole. Its electron leaves the cell, the valence electrons relax, and the atoms and the other core electrons are held. The hole has no spin, and there is no spin–orbit coupling. Such an energy holds a constant of the PAW file, so only its shift is given, from a reference in the same supercell. Our own code aligns each cell with the perfect one by its far atoms' core levels, and takes out the potential of a charged defect's images, as Kumagai and Oba's point charges (Phys. Rev. B 89, 195205) in the crystal's calculated static permittivity. Bader charges are from critic2, with the smooth valence density summed in the whole density's basins, so they can differ from all-electron ones. The warm-ups start from neutral atoms' density, which in a charged cell draws a harmless warning from VASP's mixer (BRMIX).", "definitions": "A positive shift is to a higher binding energy. It's that between two peaks of one sample, with one Fermi level, in the limit of few defects. A defect that moves the Fermi level also moves all the peaks together, which isn't counted. A charged defect's own potential is counted, with no screening by free carriers or by a nearby defect of the other sign. The initial-state part is from the Kohn–Sham core level in the ground state, and the screening part is the rest, which is negative where the electrons screen the hole better than at the reference. The final state is the one that an SCF with a closed shell reached, and there are no satellites, widths or intensities. Few atoms lie beside a dilute defect, so a shift doesn't show that its peak could be seen. A small v is a vacancy.", "lab_check": "This method missed its lab check, whose mark was a mean miss of 25%. On 36 shifts of a host's atom with one or two known bonds changed, r²SCAN's mean miss was 0.63 eV, or 56% of the measured shifts' mean size (59% in HSE06 and 52% in PBEsol). Of the 34 that were measured at 0.3 eV or more, it gave 33 the right sign and 1 almost no shift, but it gave the smaller shift of Si–H in silicon the wrong sign. All are lines of O, C, Si, Ge or As, so no metal's line was checked, and none was measured at a lone defect in a bulk crystal. They are of the same bond at a surface, at an interface or in a film, where its strain, screening and charge differ. Our shift was too large in 13 of the 14 where our defect was charged (mostly O–H), and too small in 15 of the 22 where it was neutral. On 6 shifts between two forms of a guest, mostly in heavily doped or implanted samples, r²SCAN's mean miss was 2.55 eV (89%), with every sign right. Most of that miss is from two shifts in SiO₂ between forms of opposite charge, which it made about 2.5 times too large.", "known_error": "In our tests in r²SCAN, a cell about twice as large moved 35 shifts at 16 charged defects by a mean 0.02 eV (1.5% of their mean size) and at most 0.08, and 12 shifts at 6 neutral ones by a mean 0.04 eV (6%) and at most 0.15, at a deep defect in silicon. A cutoff of 600 eV with harder PAW files for the light elements moved 20 shifts by a mean 0.01 eV (0.7%). Like atoms' core levels in the perfect cells differ by up to 0.04 eV, and mostly by under 0.01, so a shift of under 0.1 eV means little. Searching 47 defects again, with three times the random moves, found a state that was over 0.1 eV lower at 5 of their 154 stable charges (3%), all in oxides.", "notes": ["Pt's own line isn't given, as this defect is the reference for Pt's other forms in this crystal."], "lines": [{"line": "O 1s", "atom": "O5", "which": "the O whose bonds the defect changes most, or one of several such, which is on or near a site of its own, 2.1 Å from the nearest part of the defect", "neighbours_in_r²SCAN": "1 Pt at 2.05 Å and 3 Zr at 2.15 to 2.23 Å", "Bader_charge_in_r²SCAN_e": -1.23, "against": "the line of O on the same kind of site in the perfect crystal", "shift_eV": {"r²SCAN": 0.08, "HSE06": 0.07, "PBEsol": 0.12}, "shift_from_the_mean_line_of_all_its_sites_eV": {"r²SCAN": 0.3, "HSE06": 0.32, "PBEsol": 0.35}, "agreement_between_methods": "The three methods don't settle the sign, as at least one is within 0.1 eV of zero. They span 0.05 eV.", "parts_in_r²SCAN_eV": {"initial_state": 0.21, "screening": -0.13}, "alignment_and_images_included_in_r²SCAN_eV": -0.35, "reference_sites_in_r²SCAN": [{"is_this_atom's": true, "share": 0.5, "neighbours": "4 Zr at 2.15 to 2.27 Å", "Bader_charge_e": -1.36, "shift_from_the_mean_eV": 0.22}, {"share": 0.5, "neighbours": "3 Zr at 2.05 to 2.16 Å", "Bader_charge_e": -1.3, "shift_from_the_mean_eV": -0.22}]}, {"line": "O 1s", "atom": "O11", "which": "of the O at and around the defect, the one with the largest initial-state shift, which is on or near a site of its own, 3.1 Å from the nearest part of the defect", "neighbours_in_r²SCAN": "3 Zr at 2.04 to 2.16 Å", "Bader_charge_in_r²SCAN_e": -1.3, "against": "the line of O on the same kind of site in the perfect crystal", "shift_eV": {"r²SCAN": -1.09, "HSE06": -1.16, "PBEsol": -1.05}, "shift_from_the_mean_line_of_all_its_sites_eV": {"r²SCAN": -0.86, "HSE06": -0.91, "PBEsol": -0.83}, "agreement_between_methods": "The three methods agree on the sign. They span 0.11 eV, or 10% of their mean size.", "parts_in_r²SCAN_eV": {"initial_state": -1.01, "screening": -0.08}, "alignment_and_images_included_in_r²SCAN_eV": -0.34, "reference_sites_in_r²SCAN": [{"is_this_atom's": true, "share": 0.5, "neighbours": "4 Zr at 2.15 to 2.27 Å", "Bader_charge_e": -1.36, "shift_from_the_mean_eV": 0.22}, {"share": 0.5, "neighbours": "3 Zr at 2.05 to 2.16 Å", "Bader_charge_e": -1.3, "shift_from_the_mean_eV": -0.22}]}, {"line": "Zr 3d", "atom": "Zr18", "which": "of the Zr at and around the defect, the one with the largest initial-state shift, which is on or near a site of its own, 4.1 Å from the nearest part of the defect", "neighbours_in_r²SCAN": "7 O at 1.96 to 2.30 Å", "Bader_charge_in_r²SCAN_e": 2.63, "against": "the line of Zr in the perfect crystal", "shift_eV": {"r²SCAN": -0.67, "HSE06": -0.71, "PBEsol": -0.65}, "agreement_between_methods": "The three methods agree on the sign. They span 0.06 eV, or 9% of their mean size.", "parts_in_r²SCAN_eV": {"initial_state": -0.64, "screening": -0.03}, "alignment_and_images_included_in_r²SCAN_eV": -0.32, "reference_sites_in_r²SCAN": [{"neighbours": "7 O at 2.05 to 2.27 Å", "Bader_charge_e": 2.66}]}], "structure_in_r²SCAN": {"shape": "One Pt lies 0.84 Å from a 7-fold site of Zr, with 4 O at 1.98 to 2.05 Å and 1 Zr at 2.86 Å.", "largest_force_eV_per_Å": 0.04, "nearest_and_most_shifted_atoms": {"columns": "atom, x, y and z (Å from the defect's middle), Bader charge (e), and initial-state shift (eV; O 1s and Zr 3d) from its own site in the perfect crystal, or for one of the defect's own atoms from its reference", "rows": ["Pt1 0.000 0.000 0.000 +0.85 –", "O2 -0.860 -1.768 -0.196 -1.16 +0.01", "O3 1.010 1.616 0.651 -1.23 +0.01", "O4 -1.510 0.960 -0.936 -1.18 +0.01", "O5 1.501 -1.095 0.868 -1.23 +0.21", "Zr6 -0.182 -2.211 1.810 +2.62 -0.25", "O7 -0.442 -0.688 -2.923 -1.23 -0.85", "O8 1.531 1.673 -2.090 -1.29 -0.80", "O9 -1.427 -0.780 2.625 -1.30 -0.29", "Zr10 2.095 0.434 2.261 +2.64 -0.26", "O11 2.086 -1.293 -1.955 -1.30 -1.01", "O12 -1.910 1.974 1.613 -1.30 -0.28", "Zr13 -0.142 3.036 1.847 +2.65 -0.31", "Zr14 -2.081 0.358 -2.940 +2.64 -0.48", "Zr15 2.482 -2.600 -0.436 +2.66 -0.43", "O16 0.499 1.523 3.256 -1.36 -0.25", "Zr17 2.538 2.575 -0.430 +2.66 -0.47", "Zr18 0.744 -2.173 -3.407 +2.63 -0.64", "Zr19 2.899 0.382 -2.975 +2.67 -0.49", "Zr20 0.731 3.030 -3.408 +2.64 -0.47"]}, "primitive_cell_Å": ["5.1534 0.0000 -0.0098", "0.0000 5.2249 0.0000", "-0.8617 0.0000 5.2606"], "supercell_matrix": [[-1, -2, -1], [1, -2, 1], [-2, 1, 1]], "nearest_image_Å": 12.5}, "run_times": ["r²SCAN relaxation in VASP, with core levels and a triplet's single point (144 atoms): 2,275 s on 16 vCPUs (AMD EPYC).", "r²SCAN relaxation of the perfect cell in VASP, with core levels and Bader charges (144 atoms): 405 s on 16 vCPUs (AMD EPYC).", "r²SCAN single point in VASP, and its Bader charges in critic2, 2 runs (144 atoms): 312 to 370 s each on 16 vCPUs (AMD EPYC).", "r²SCAN single points without a core hole and with each, in VASP, from a semilocal warm-up, 3 runs (144 atoms): 577 to 873 s each on 16 vCPUs (AMD EPYC).", "HSE06 single point without a core hole, in VASP, from a semilocal warm-up, 2 runs (144 atoms): 1,081 to 1,351 s each on 16 vCPUs (AMD EPYC).", "HSE06 single point with a core hole, in VASP, from a semilocal warm-up, 6 runs (144 atoms): 808 to 1,271 s each on 16 vCPUs (AMD EPYC).", "PBEsol single points without a core hole and with each, in VASP, from a semilocal warm-up, 3 runs (144 atoms): 239 to 605 s each on 16 vCPUs (AMD EPYC).", "PBEsol single point without a core hole, in VASP, from a semilocal warm-up (144 atoms): 140 s on 16 vCPUs (AMD EPYC)."]}